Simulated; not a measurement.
{"formula": "PaCoP", "space_group": "P-3m1", "property": "optical response and colour of a metal", "method": {"name": "r²SCAN", "program": "dft", "known_error": "In our tests on 21 metals, its reflectance near 633 nm missed the measured one by 4 percentage points in the median, but by 19 to 28 in copper, TiN and AuAl₂, and in an earlier test by 38 in VN."}, "notes": ["The spectrum is that of independent particles, without local fields or spin–orbit coupling. The free electrons' damping isn't calculated, but taken as 0.1 eV. The transitions between bands are smeared by 0.1 eV, and their lifetimes, which would smooth peaks and dips, are left out.", "A reflectance is a flat surface's at normal incidence, and the colour is that of its mirror reflection in daylight. They and ε are means over polarisations. The film is free-standing and has that mean ε, and the sunlight is AM1.5G. The sphere is far smaller than the wavelength, and a value for a range is a mean over photon energy.", "Correlation, which makes the electrons of a narrow f band heavier, is left out, so the real plasma energies are probably lower. r²SCAN misplaces the f levels of Pa, so the transitions from or to them are unreliable.", "The lowest plasmon is taken as the first energy at which ε₁ rises through zero with an ε₂ under 2, or under 5 if that zero is sharp. The strongest peak of energy loss can lie far higher. Over 8 eV ε₁ often grazes zero, so the plasmon can be many eV wide, and another zero could have counted. Its energy hasn't been tested against measurement.", "The remaining notes are on the crystal's structure and ground state.", "Few compounds of Pa have been made, so a missing competing phase is likelier than usual.", "DFT can miss strong correlation in the 5f bands of protactinium, so the real states at the Fermi level may be quite different."], "values": {"unscreened_plasma_energy_of_free_electrons_eV": 2.08, "least_unscreened_plasma_energy_over_polarisations_eV": 1.85, "polarisation_of_plasmon_and_onset": "along c", "lowest_plasmon_eV": 17.31, "interband_onset_eV": null, "reflectance_percent": {"450 nm": 50, "550 nm": 52, "633 nm": 53, "650 nm": 54}, "permittivity_at_633_nm": {"ε1": 4.4, "ε2": 25}, "interband_ε2": {"0.5 eV": 35, "0.75 eV": 24, "1 eV": 26, "1.25 eV": 21, "1.5 eV": 26, "2 eV": 24, "3 eV": 14, "5 eV": 9.3}, "colour_CIELAB": {"L*": 78, "a*": -1, "b*": 2, "C*": 2}, "sunlight_absorbed_by_an_opaque_piece_percent": 47, "daylight_through_a_10_nm_film_percent": 20, "width_of_hyperbolic_range_eV": 0.0, "absorption_of_a_small_sphere_in_water_um2_per_um3": {"400 to 700 nm": 13, "700 to 1350 nm": 4.1}, "mean_interband_ε2_from_800_to_2500_nm": 25}, "structure": {"cell": {"a": 3.855, "c": 7.669}, "sites": [["Pa", "1a", 0, 0, 0], ["Pa", "1b", 0, 0, 0.5], ["Co", "2d", "1/3", "2/3", 0.2308], ["P", "2d", "1/3", "2/3", 0.739]], "relaxed_in": "r²SCAN", "starting_structure": "a calculated one from the Open Quantum Materials Database"}, "ground_state": {"method": "r²SCAN", "program": "dft", "energy_above_hull_meV_per_atom": 0, "magnetic_order": "none"}, "notes_on_the_results": {"notes": ["The free electrons' plasma energy is 2.08 eV (1.9 across c and 2.5 along c). The plasmon is given for light polarised along c, where the crystal conducts best. That polarisation's ε₁ first rises through zero at 0.74 eV, but with an ε₂ of 36 that is too damped to count as a plasmon. The lowest zero that is sharp, or has little loss, is the plasmon at 17.31 eV.", "Up to 8 eV, the mean ε₂ of the transitions between bands has local peaks of 30 at 1.7 eV and 11 at 6.0 eV. For light polarised along c, the ε₂ of the transitions between bands is already over 1 at 0.3 eV, the lowest energy that is looked at, so no onset is given. A clear window, in which it stays under 1 just above the plasmon, is looked for only where the plasmon lies under 5 eV.", "At 633 nm, by axis, ε is 3.7 + 32i across c and 5.9 + 12i along c. Depending on the polarisation, it reflects 59% across c and 40% along c, a contrast of 19 points.", "Between 0.5 and 5 eV, a small sphere of it in water absorbs with its most prominent peak at 3.80 eV, where its cross-section for each volume is 39 μm² per μm³ and ε is 0.88 + 7.7i for the polarisation that absorbs most. The sphere's plasmon needs ε₁ near −3.5 and a small ε₂.", "From 2.19 eV to 3.41 eV, ε₁ is negative for one polarisation and positive for another, and that is the widest of several such stretches. But to count as hyperbolic it has to be larger in size than ε₂ in both, and no such range is 0.05 eV wide. Within that stretch it comes nearest at 3.04 eV, where ε is −2.3 + 14i across c and 5.4 + 13i along c."]}, "run_times": {"this_property": ["r²SCAN single point with independent-particle optics (6 atoms, 726 k-points, 101 bands, k·p interpolation between the k-points): 91 s on 4 vCPUs (Intel Xeon)."]}}